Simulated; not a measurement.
{"formula": "CaAlF5", "space_group": "C2/c", "property": "core-level binding energy in X-ray photoemission", "of": {"line": "Al 2p3/2"}, "method": {"name": "HSE06 without the valence electrons' spin–orbit coupling, with a core electron taken out of one atom in a supercell of 56 atoms, and the valence electrons relaxed (ΔSCF)", "program": "dft", "known_error": "In our tests without moments, this calculation in HSE06 missed 25 measured lines of B to Ti by 0.45 eV on average, mostly on the low side."}, "notes": ["The hole leaves the supercell charged. The DFT code adds 1.17 eV for its periodic images, with the electrons' permittivity of 2.0 that it gives in r²SCAN.", "Counted from the valence band's top, an energy tells as much of that top as of the atom's charge, and a spectrum that is counted from the Fermi level would lie higher.", "The energies are the calculation's own, with no measured line to set their scale. In the supercell, the DFT code's search for a lower state of the electrons was off. Satellites, vibrations and surfaces are left out.", "The remaining notes are on the crystal's structure and ground state.", "The gap of a halide in r²SCAN is typically 25 to 35% too narrow, by our tests."], "structure": {"cell": {"a": 8.722, "b": 6.311, "c": 7.324, "beta": 114.95}, "sites": [["Ca", "4e", 0, 0.4553, 0.25], ["Al", "4a", 0, 0, 0], ["F", "4e", 0, 0.0598, 0.25], ["F", "8f", 0.0123, 0.2836, 0.9725], ["F", "8f", 0.2219, 0.0188, 0.6139]], "relaxed_in": "r²SCAN", "starting_structure": "a measured one from the Crystallography Open Database"}, "values": {"binding_energy_from_the_valence_band_top_eV": 70.46, "counted_from": "the valence band's top"}, "ground_state": {"method": "r²SCAN", "program": "dft", "energy_above_hull_meV_per_atom": 5, "magnetic_order": "none"}, "notes_on_the_results": {"notes": ["The same calculation in plain r²SCAN gives 73.11 eV. Part of that difference is the core's own, and alike in all of the element's crystals."]}, "run_times": {"this_property": ["HSE06 single point (14 atoms, 36 k-points): 12 s on 16 vCPUs (AMD EPYC).", "r²SCAN DFPT permittivity and Born charges with their ground state (14 atoms, 60 k-points, further k-points of its own for the field's response): 8 s on 16 vCPUs (AMD EPYC).", "pydefect, image-charge correction: 2 s on 4 vCPUs (AMD EPYC).", "HSE06 ΔSCF core-level binding energy from a ground state and a spin-polarised core-hole run (56 atoms, 9 k-points): 24 min on 16 vCPUs (AMD EPYC).", "r²SCAN single point (14 atoms, 36 k-points): 8 s on 4 vCPUs (AMD EPYC).", "r²SCAN ΔSCF core-level binding energy from a ground state and a spin-polarised core-hole run (56 atoms, 9 k-points): 38 s on 16 vCPUs (AMD EPYC).", "Together these used 6.6 vCPU-hours."]}}